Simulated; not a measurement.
{"formula": "Yb2S3", "space_group": "Ia-3", "property": "Bader charges", "method": {"name": "r²SCAN+rVV10, with Bader's analysis of the density", "program": "our DFT code", "known_error": "In our tests on over 100 crystals, our DFT code's and VASP's mean charges of an element differed by 0.01 e in the median, and by about 0.3 e at most, in perchlorates, where our DFT code's match a calculation with all the electrons."}, "notes": ["A Bader charge is not an oxidation state: in a salt it's usually smaller, and in an alloy it also counts how the atoms share the space.", "Our own script averages the atoms' charges, and gives any maximum of the density on a bond between two like atoms of a non-metal or metalloid to those atoms.", "Electrons between the atoms, as in an electride, count as an atom's unless the density has a maximum there.", "The values leave out spin–orbit coupling.", "The remaining notes are on the crystal's structure and ground state.", "r²SCAN binds trivalent Yb too weakly, by about 0.6 eV for each Yb atom beyond its usual error, and divalent YbCl₂ by 0.4, in our tests against measurement. It also puts Yb's filled 4f levels too high, which narrows the gap of a compound of divalent Yb or closes it.", "r²SCAN+rVV10 can give a metal moments that are too large, or that the real one lacks, and can choose the wrong order."], "caution": "The crystal's structure or ground state is in some doubt; see the notes after the results.", "structure": {"cell": {"a": 12.48}, "sites": [["Yb", "8a", 0, 0, 0], ["Yb", "24d", 0.295, 0, 0.25], ["S", "48e", 0.0901, 0.1429, 0.6333]], "relaxed_in": "r²SCAN+rVV10", "starting_structure": "a calculated one from the Materials Project"}, "values": {"mean_charges_e": {"Yb": 1.87, "S": -1.25}, "mean_basin_volumes_Å3": {"Yb": 14.8, "S": 30.7}}, "ground_state": {"method": "r²SCAN+rVV10", "program": "our DFT code", "energy_above_hull_meV_per_atom": 89, "magnetic_order": "ferrimagnetic", "kind_of_order_is_decided_in_this_method": false}, "notes_on_the_results": {"notes": ["The remaining notes are on the crystal's structure and ground state.", "Another structure of this formula, one from the Materials Project in space group Pnma, lies 23 meV per atom below the crystal.", "The magnetic order is undecided, since the lowest states are too close to rank with confidence.", "With an open 4f shell on Yb, the crystal may really have a gap: in our tests r²SCAN left none in NaYbS₂, to which HSE06 gave 2.2 eV.", "Spin–orbit coupling takes the ground state's density of states at the Fermi level from 0.36 to 0.44 per eV per atom."]}, "run_times": {"this_property": ["Our DFT code, r²SCAN+rVV10 single point with Bader charges (40 atoms, 108 k-points, spin-polarised): 2.2 min on 16 vCPUs (AMD EPYC)."]}}